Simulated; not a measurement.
{"formula": "Rb3Bi2Br3Cl6", "space_group": "P321", "property": "spin–orbit splittings at the band edges", "method": {"name": "r²SCAN with spin–orbit coupling", "program": "dft", "known_error": "In our tests on 11 semiconductors with no atom heavier than tellurium, r²SCAN's split-off energies were typically 5% under the measured ones (in Carrier and Wei, arXiv:cond-mat/0403409), while its gaps are usually too narrow, and its spin splittings have had only one test against measurement (Sakano et al., arXiv:1205.3005)."}, "notes": ["The bands, and so the gap, were made self-consistent with spin–orbit coupling, with no atom moved.", "Coordinates of k are in the reciprocal axes of the conventional cell.", "The remaining notes are on the crystal's structure and ground state.", "Without spin–orbit coupling, the gap in r²SCAN+rVV10 of a compound of Pb, Bi or Po can be far wider than the real one, as it is in PbTe and Bi₂Te₃.", "With spin–orbit coupling a gap in r²SCAN+rVV10 is usually too narrow, so it needn't be nearer the real one than the gap without."], "caution": "The crystal's structure or ground state is in some doubt; see the notes after the results.", "values": {"r²SCAN_gap_without_the_coupling_eV": 3.3, "r²SCAN_gap_with_the_coupling_eV": 2.17, "valence_top_at": "Γ", "conduction_bottom_at": "near k = (0, 0, 0.46)", "valence_spin_splitting_meV": 0, "valence_spin_splitting_coefficient_α_eV_Å": 0.08, "conduction_spin_splitting_meV": 17, "conduction_spin_splitting_coefficient_α_eV_Å": 0.3}, "structure": {"cell": {"a": 7.655, "c": 9.522}, "sites": [["Rb", "1a", 0, 0, 0], ["Rb", "2d", "1/3", "2/3", 0.3529], ["Bi", "2d", "1/3", "2/3", 0.7996], ["Br", "3e", 0.4458, 0, 0], ["Cl", "6g", 0.1385, 0.7994, 0.6548]], "relaxed_in": "r²SCAN+rVV10", "starting_structure": "a calculated one, made by putting other elements into a structure from the Materials Project or the Crystallography Open Database and relaxing it with the learned potential PET-OMat"}, "ground_state": {"method": "r²SCAN+rVV10", "program": "dft", "energy_above_hull_meV_per_atom": 51, "magnetic_order": "none"}, "notes_on_the_results": {"notes": ["Without the coupling, neither edge is a threefold level that lies clear of the other bands, so no split-off energy is given.", "Spins at the valence edge: the band's two branches lie within 1 meV of each other. Near Γ they part by 2αk, with a linear coefficient α of 0.08 eV Å along [0 0 1] and under 0.05 across it. The spins point towards the point or away from it, in a radial pattern, one way where k lies along [0 0 1] and the other way where it lies across that. Their component along any one axis makes up at most 64% of their squared length, with each direction of k weighted by its splitting squared. Rashba's pattern makes up 0% of the spins' squared length, with the same weights.", "Spins at the conduction edge: the band's two branches lie 17 meV apart. The edge lies 0.028 Å⁻¹ from A, where time reversal makes them meet, and 4.9 meV lower than the band there. Near A they part by 2αk, with a linear coefficient α of 0.30 eV Å along [0 0 1] and 0.14 across it. The spins point towards the point or away from it, in a radial pattern. Their component along any one axis makes up at most 84% of their squared length, with each direction of k weighted by its splitting squared. But the spin–orbit field that splits the branches keeps less to one axis than the spins do, since they follow it more fully along some axes than along others. The field's share, which is the largest α² over the sum of α² along α's three principal axes, is 70%, and counts as the overall share. Rashba's pattern makes up 0% of the spins' squared length, with the same weights.", "The remaining notes are on the crystal's structure and ground state.", "The crystal's relaxation moved far from the starting structure."]}, "run_times": {"this_property": ["r²SCAN single point, 2 runs (14 atoms): 19 s (18 k-points) and 22 s (100 k-points) on 4 vCPUs (Intel Xeon).", "r²SCAN single point with band energies, 2 runs (14 atoms, 18 k-points): 19 s (bands at 14 k-points) and 41 s (bands at 24 k-points) on 4 vCPUs (Intel Xeon).", "r²SCAN+SOC single point with band energies (14 atoms, 18 k-points, with a search for the band edges over many further k-points): 92 s on 16 vCPUs (Intel Xeon).", "Together these used 31 vCPU-minutes."]}}